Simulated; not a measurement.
{"formula": "Sr2La2MgRuO8", "space_group": "P4/mmm", "property": "Mössbauer parameters", "of": {"nucleus": "99Ru"}, "method": {"name": "r²SCAN", "program": "dft", "known_error": "In our tests its isomer shifts missed 11 measured ones by 0.06 mm/s on average, of a range of 1.9."}, "notes": ["The parameters are for atoms at rest. Velocities are for the γ ray of 89.4 keV. The coupling is eQVzz, for the excited level's tabulated quadrupole moment Q of +231 mb (Stone, IAEA, INDC(NDS)-0833, 2021).", "The hyperfine field rests on the calculated magnetic order, leaves out its orbital and dipolar parts, which can be as large, and isn't given as a value. In our tests on two oxides, with parallel spins, it was 0.9 and 2.9 times the measured one.", "The isomer shift is against Ru metal, from the density at the nucleus by a straight line that is fitted to the measured shifts of 11 sites. Four of those are complex ions, which we calculated in salts of our own choice. We haven't compared this nucleus's calculated couplings with measured ones.", "The gradients are those of the magnetic state, whose order, uneven filling of the orbitals or slight distortion can give a site a gradient or an asymmetry that the structure's symmetry forbids.", "The gradient at Ru depends on how its open d shell is filled, which spin–orbit coupling, left out here, can change. In our tests on four salts of Fe with nearly degenerate d orbitals, the splittings were mostly 1.6 to 3 times too large.", "A range runs over a site's atoms, which the magnetic state makes differ.", "The remaining notes are on the crystal's structure and ground state.", "Without a U, r²SCAN can turn an insulating oxide or halide with moments into a metal.", "r²SCAN can give a metal moments that are too large, or that the real one lacks, and can choose the wrong order."], "caution": "Some of these results are doubtful; see the notes after them.", "structure": {"cell": {"a": 3.87, "c": 12.663}, "sites": [["Sr", "2g", 0, 0, 0.3553], ["La", "2h", 0.5, 0.5, 0.137], ["Mg", "1a", 0, 0, 0], ["Ru", "1d", 0.5, 0.5, 0.5], ["O", "2e", 0, 0.5, 0.5], ["O", "2f", 0, 0.5, 0], ["O", "2g", 0, 0, 0.1704], ["O", "2h", 0.5, 0.5, 0.3353]], "relaxed_in": "r²SCAN", "starting_structure": "a calculated one from the Alexandria database"}, "values": {"sites": {"Ru": {"isomer_shift_mm_per_s": {"from": -0.31, "to": -0.25}, "quadrupole_coupling_mm_per_s": {"from": -0.32, "to": 0.01}, "Vzz_1e21_V_per_m2": {"from": -4.16, "to": 0.13}, "asymmetry": {"from": 0.3, "to": 0.51}, "Vzz_axis": "towards a neighbouring O", "contact_hyperfine_field_T": null}}}, "ground_state": {"method": "r²SCAN", "program": "dft", "energy_above_hull_meV_per_atom": 57, "magnetic_order": "ferrimagnetic", "kind_of_order_is_decided_in_this_method": false}, "notes_on_the_results": {"notes": ["At Ru, a coarser mesh of k-points changes the quadrupole coupling by 0.04 mm/s.", "At Ru the calculation gives a contact hyperfine field of −33.5 to +27.6 T, counted as positive along the crystal's net spin moment.", "By Löwdin's projections, Ru's d orbitals hold 6.25 electrons, and dxy + dx²−y² − (dxz + dyz)/2 − dz² is −0.02, with z along the axis of Vzz. These counts move charge from anions to cations, so they compare only between sites with like neighbours, and to about 0.03 electron. A positive imbalance makes Vzz more positive, but uneven p orbitals, which aren't counted, often outweigh it.", "The remaining notes are on the crystal's structure and ground state.", "The magnetic order is undecided, since the lowest states are too close to rank with confidence.", "In its magnetic order, a distortion strains the crystal by up to 0.2% and shifts atoms by up to 0.02 Å, which is averaged out in the structure that is given.", "The ground state leaves out spin–orbit coupling, which is strong on Ru, and can change or remove the moments, and with them the order and any gap."]}, "run_times": {"this_property": ["r²SCAN single point with electric field gradients, 2 runs (56 atoms, spin-polarised): 1.7 min (84 k-points) and 7.1 min (162 k-points) on 16 vCPUs.", "r²SCAN single point (56 atoms, 128 k-points, spin-polarised): 8.4 min on 16 vCPUs (Intel Xeon).", "Together these used 4.6 vCPU-hours."]}}